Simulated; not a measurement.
{"what": "The least recoil energy that knocks I off a surface, as in sputtering and in the ion step of plasma atomic layer etching", "surface": "Si(100)-(2×1), with one H on each dimer atom, then modified (H replaced by I: 2 in the cell, or 1.7 per nm²)", "kick": "It's given to the I atom, along the outward normal.", "series": "Other records change the material, its ending, the modifier, its coverage, the kicked atoms or the angle.", "method": "Born–Oppenheimer molecular dynamics in plane-wave PAW DFT, with r²SCAN in VASP, a cutoff of 400 eV and no dipole correction. It has a shifted 2×2 mesh, Gaussian smearing of 0.08 eV, whose free energy it follows, and the PAW files H, I and Si.", "search": "The kicked atoms are given one common velocity, and the rest start still, at 0 K. Velocity Verlet moves them on VASP's forces, with no thermostat and a time step that keeps each move under about 0.1 Å. As bonds stretch, the electrons are solved again from spin-polarised starts, and a lower state is taken. A trial near the threshold then goes back to about where that state became the lower. The energy that it still gains is added to the outward motion of the kicked atoms and their ligands. A trial ends once the leading atom has turned back, or has come clear, with whatever it carries, by 2.5 Å more than the covalent radii's sum and at least 4 Å, or by 0.8 Å less once it's over the whole slab and pulled by under 0.2 eV/Å. One that does neither in 1.6 ps or 700 steps, or that nears the slab's next image, counts as not leaving. One that is clear counts as leaving if it has energy to spare. That is its kinetic energy along the normal, less the binding that remains and the numerical drift of the total energy, of which a hot molecule, or one with atoms that weren't kicked, is charged only its rise's share. The binding comes from the slab and the fragment calculated apart, each neutral and as it stands. Kicks are tried until one that takes it off and one that doesn't lie within 6%. That assumes that a stronger kick never does less, which can fail where the atom runs into others or can take them with it. Where that seemed likely, a weaker kick was tried too.", "limits": "This is one site and one direction, and counts only the first flight. What leaves is taken to be neutral, and the electrons stay in their lowest state that was found. Their total spin is free to change, which a real flight may be too quick for, and would then cost more. There are no vibrations, which would spread the threshold, and no spin–orbit coupling, which would lower it for a heavy open-shell atom. It isn't the ion energy at which sputtering begins, since an ion passes on only part of its energy, and that has to be turned outwards.", "check_against_measurements": "Three thresholds in r²SCAN were checked against electron-beam damage. A threshold's largest part is the energy to free an atom, which was checked by 24 elements' cohesive energies, without zero-point or spin–orbit terms. In r²SCAN those are a mean of 0.36 eV (6%) off, and the differences between elements 0.51 eV (25%), of which 94% have the right sign. The three thresholds meet the marks that were set beforehand, but those differences miss theirs, of 20%, so a comparison between elemental solids is rough. Its bonds to other elements weren't checked.", "slab": "H₂₂I₂Si₅₆, over 118 Å². The slab was cut from the bulk crystal, with 7 atomic layers and an H-capped back. The lowest 2 layers and their H are held. Of the surface before its modification: This is the flat monohydride, whereas a wafer that was last cleaned in HF is rougher and richer in H. The modified layer is the lowest, in r²SCAN+rVV10 in our DFT code, of those that learned potentials proposed after 5,309 trial structures. A plasma leaves a layer that is less ordered, and often thicker. Its lattice is r²SCAN+rVV10's, from our DFT code. Its free atoms were relaxed in r²SCAN in VASP, to a largest force of 0.03 eV/Å.", "threshold_in_r²SCAN": {"eV": 4.15, "between_eV": [4.121, 4.348], "found": "where the spare energy vanishes, by interpolation", "the_I_leaves_just_above_it_as": "I", "ratio_to_the_frozen_removal_energy": 1.35}, "the_kicked_atoms": {"about": "In r²SCAN, before the kick. Bonds are judged by distance, up to 1.25 times the covalent radii's sum, but none is counted between a compound's cations, and only one for an H on a non-metal. Bader's charges scatter by about 0.1 e between like atoms, and divide a bond between the host's own atoms unreliably.", "kicked_mass_Da": 126.9, "depth_of_the_I_under_the_highest_atom_Å": 0.0, "bonds_to_the_rest_Å": {"I–Si": [2.48]}, "Bader_charges_e": {"the_kicked_I": -0.53, "mean_of_the_atoms_that_hold_it": {"Si": 0.34}}, "the_slab's_gap_on_these_k_points_eV": 1.69}, "frozen_removal_energy": {"about": "The energy to take the kicked atoms far away with every atom frozen, theirs and the slab's, as single points on the r²SCAN structure. The slab and the free atoms are each neutral, and each the lowest that a few starting spins led to. The other methods start from r²SCAN's electronic states, and only rVV10 has long-range dispersion. Nothing relaxes, so it's more than a desorption energy.", "eV": {"r²SCAN": 3.07, "r²SCAN+rVV10": 3.22, "PBEsol": 3.3, "RPBE": 2.79, "HSE06": 3.07}, "the_methods": "agree that it costs energy", "spread_eV": 0.51, "spread_%_of_r²SCAN's": 16.6, "moments_in_r²SCAN_μB": {"free I": 1, "the slab that is left": 1.0}}, "trials_in_r²SCAN": [{"kick_eV": 4.121, "outcome": "I comes clear, but would fall back", "after_fs": 190, "steps_calculated": 87, "highest_rise_Å": 2.69, "kinetic_energy_along_the_normal_eV": 0.35, "binding_that_remains_eV": 0.37, "spare_eV": -0.04, "gained_by_changes_of_spin_state_eV": 0.02, "drift_of_the_total_energy_%_of_the_kick": 0.4}, {"kick_eV": 4.348, "outcome": "I leaves", "after_fs": 175, "steps_calculated": 80, "highest_rise_Å": 2.75, "kinetic_energy_along_the_normal_eV": 0.58, "binding_that_remains_eV": 0.35, "spare_eV": 0.21, "gained_by_changes_of_spin_state_eV": 0.03, "drift_of_the_total_energy_%_of_the_kick": 0.4}, {"kick_eV": 4.598, "outcome": "I leaves", "after_fs": 164, "steps_calculated": 75, "highest_rise_Å": 2.81, "kinetic_energy_along_the_normal_eV": 0.84, "binding_that_remains_eV": 0.32, "spare_eV": 0.5, "gained_by_changes_of_spin_state_eV": 0.02, "drift_of_the_total_energy_%_of_the_kick": 0.5}], "the_slowest_flight_that_left": {"about": "In r²SCAN, after the kick of 4.348 eV. The rise, the kinetic energy and the pull are along the normal, for the centre of mass of the kicked atoms with any ligands that hung on them, less any that have broken away. Their moment is that within the PAW spheres, which hold only part of it.", "columns": ["fs", "rise_Å", "kinetic_energy_eV", "the_cell's_potential_energy_eV", "pull_back_eV_per_Å", "moment_μB"], "rows": [[20.59, 0.51, 3.72, 0.56, 1.83, 0.0], [42.59, 1.0, 2.78, 1.33, 1.95, 0.0], [71.19, 1.53, 1.78, 2.28, 1.78, 0.0], [104.19, 2.01, 1.03, 3.03, 1.33, 0.0], [150.39, 2.52, 0.66, 3.3, 0.43, 0.39]], "hardest_pull_eV_per_Å": 1.96, "at_a_rise_of_Å": 0.91, "as_I_comes_clear": {"angle_from_the_normal_deg": 21, "kinetic_energy_of_its_sideways_motion_eV": 0.09, "kinetic_energy_of_the_slab_eV": 0.47, "largest_move_of_an_atom_of_the_slab_Å": 0.29}}, "least_energy_of_a_particle_that_could_give_the_kick": {"about": "By the kinematics of one elastic head-on collision, from the r²SCAN threshold. They hold only for one direct hit from behind the atom, as by an electron that has crossed a thin foil, and aren't thresholds for a plasma's ions.", "an_ion_eV": {"He": 35.0, "Ne": 8.77, "Ar": 5.7, "Kr": 4.34, "Xe": 4.16}, "an_electron_keV": 201.0}, "tests_of_the_method": {"The frozen removal energy in r²SCAN on a Γ-centred 3×3 mesh": {"eV": 3.07, "difference_eV": 0.0, "difference_%": 0.0}}, "structure": {"about": "In Å, with atoms counted from 0.", "cell": [[10.872, 0.0, 0.0], [0.0, 10.872, 0.0], [0.0, 0.0, 25.2]], "symbols": ["Si", "Si", "Si", "Si", "Si", "Si", "Si", "Si", "Si", "Si", "Si", "Si", "Si", "Si", "Si", "Si", "H", "H", "H", "H", "H", "H", "H", "H", "H", "H", "H", "H", "H", "H", "H", "H", "Si", "Si", "Si", "Si", "Si", "Si", "Si", "Si", "Si", "Si", "Si", "Si", "Si", "Si", "Si", "Si", "Si", "Si", "Si", "Si", "Si", "Si", "Si", "Si", "Si", "Si", "Si", "Si", "Si", "Si", "Si", "Si", "Si", "Si", "Si", "Si", "Si", "Si", "Si", "Si", "H", "H", "I", "H", "I", "H", "H", "H"], "positions": [[5.436, 5.436, 2.928], [8.154, 8.154, 2.928], [5.436, 0.0, 2.928], [8.154, 2.718, 2.928], [0.0, 5.436, 2.928], [2.718, 8.154, 2.928], [0.0, 0.0, 2.928], [2.718, 2.718, 2.928], [9.513, 6.795, 4.287], [1.359, 9.513, 4.287], [9.513, 1.359, 4.287], [1.359, 4.077, 4.287], [4.077, 6.795, 4.287], [6.795, 9.513, 4.287], [4.077, 1.359, 4.287], [6.795, 4.077, 4.287], [4.63, 4.63, 2.006], [6.242, 6.242, 2.006], [7.348, 7.348, 2.006], [8.959, 8.959, 2.006], [4.632, 10.068, 2.0], [6.239, 0.804, 2.0], [7.35, 1.914, 2.0], [8.957, 3.522, 2.0], [0.804, 6.239, 2.0], [10.068, 4.632, 2.0], [3.522, 8.957, 2.0], [1.914, 7.35, 2.0], [0.806, 0.806, 2.006], [10.066, 10.066, 2.006], [1.912, 1.912, 2.006], [3.524, 3.524, 2.006], [8.177, 5.412, 5.643], [0.023, 8.131, 5.64], [8.131, 0.023, 5.644], [10.848, 2.741, 5.644], [2.695, 5.459, 5.644], [5.412, 8.177, 5.644], [2.741, 10.848, 5.642], [5.459, 2.695, 5.64], [1.357, 6.797, 7.082], [4.076, 9.513, 7.086], [1.36, 1.358, 6.916], [4.078, 4.075, 6.916], [6.795, 6.794, 6.915], [9.514, 9.511, 6.916], [6.792, 1.361, 7.082], [9.511, 4.078, 7.086], [-0.004, 5.442, 8.484], [2.712, 8.157, 8.484], [0.005, -0.004, 8.231], [2.722, 2.713, 8.232], [5.44, 5.432, 8.231], [8.157, 8.149, 8.232], [5.432, 0.006, 8.484], [8.148, 2.721, 8.484], [4.14, 6.709, 9.711], [6.88, 9.449, 9.711], [4.0, 1.437, 9.735], [6.715, 4.153, 9.734], [9.436, 6.873, 9.734], [1.279, 9.589, 9.734], [9.575, 1.273, 9.711], [1.445, 4.013, 9.711], [3.224, 4.929, 10.956], [5.943, 7.645, 10.894], [2.212, 0.504, 10.952], [4.927, 3.226, 10.956], [7.648, 5.94, 10.952], [10.362, 8.662, 10.956], [8.659, 10.365, 10.956], [0.508, 2.209, 10.894], [7.991, 5.595, 12.358], [8.268, 10.756, 12.338], [5.259, 8.329, 13.178], [2.556, 0.159, 12.358], [-0.176, 2.893, 13.178], [5.306, 2.846, 12.347], [2.832, 5.32, 12.338], [10.741, 8.282, 12.347]], "held_atoms": [0, 1, 2, 3, 4, 5, 6, 7, 8, 9, 10, 11, 12, 13, 14, 15, 16, 17, 18, 19, 20, 21, 22, 23, 24, 25, 26, 27, 28, 29, 30, 31], "kicked_atoms": [74], "direction_of_the_kick": [0, 0, 1], "moves_of_over_0.2_Å_by_the_end_of_the_trial_at_4.348_eV": {"Si 52": [-0.01, 0.05, 0.22], "Si 53": [-0.05, 0.02, 0.21], "Si 56": [-0.08, 0.01, 0.24], "Si 57": [-0.01, 0.08, 0.24], "Si 59": [0.0, 0.01, 0.2], "Si 64": [-0.09, -0.06, 0.17], "Si 68": [0.09, -0.08, 0.27], "Si 70": [0.06, 0.09, 0.17], "H 72": [0.06, -0.06, 0.27], "H 73": [0.12, 0.13, 0.17], "I 74": [0.31, -0.3, 2.75], "H 78": [-0.13, -0.11, 0.17]}}, "run_times": ["r²SCAN relaxation in VASP (80 atoms): 240 s on 32 vCPUs (AMD EPYC).", "single point in VASP (r²SCAN), 7 runs (79 to 80 atoms): 61 to 414 s each on 32 vCPUs (AMD EPYC).", "single points of a free atom or molecule in VASP, in several spin states (r²SCAN) (1 atoms): 58 s on 16 vCPUs (Intel Xeon).", "a leg of a r²SCAN trajectory in VASP, 3 runs (80 atoms): 2,790 to 3,400 s each on 32 vCPUs (AMD EPYC).", "single points in VASP (r²SCAN, r²SCAN+rVV10, PBEsol, RPBE), 2 runs (79 to 80 atoms): 169 to 266 s each on 32 vCPUs (AMD EPYC, Intel Xeon).", "single points of a free atom or molecule in VASP, in several spin states (r²SCAN, r²SCAN+rVV10, PBEsol, RPBE) (1 atoms): 73 s on 16 vCPUs (AMD EPYC).", "r²SCAN single point in VASP, with Bader's charges by critic2 (80 atoms): 109 s on 32 vCPUs (Intel Xeon).", "single points in VASP (r²SCAN, HSE06), 2 runs (79 to 80 atoms): 515 to 1,148 s each on 32 vCPUs (AMD EPYC, Intel Xeon).", "single points of a free atom or molecule in VASP, in several spin states (r²SCAN, HSE06) (1 atoms): 51 s on 16 vCPUs (AMD EPYC)."]}